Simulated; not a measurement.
{"formula": "Si3C", "space_group": "P-4m2", "property": "shifts of the vibrations at Γ with pressure", "method": {"name": "harmonic modes at Γ, from force constants by perturbation theory in r²SCAN, in cells with 2% less and more volume, with the shape and atoms relaxed", "program": "The DFT code, with our own scripts for the modes and their slopes", "known_error": "In our only test on a metal, Sb, the slope was nearly twice the measured one, while in 14 insulators without moments, half of 62 measured slopes, all under 10 cm⁻¹ per GPa, were met within 0.4."}, "notes": ["A Grüneisen parameter is −d ln ν/d ln V, and a slope is that times the frequency over the bulk modulus, both at zero pressure and 0 K.", "In our tests, two codes' Grüneisen parameters differed by up to 0.15 for lines above 170 cm⁻¹, and mostly by up to 0.4 for those from 90 to 150, and none under 90 was compared.", "The k-points can move a metal's low modes far: in our tests a denser mesh raised one by half in one metal, and made a large imaginary one real in another."], "caution": "Some of these results are doubtful; see the notes after them.", "structure": {"cell": {"a": 3.429, "c": 5}, "sites": [["Si", "1a", 0, 0, 0], ["Si", "2g", 0, 0.5, 0.297], ["C", "1c", 0.5, 0.5, 0.5]], "relaxed_in": "r²SCAN", "starting_structure": "an ordered model of a disordered alloy, made by putting other elements into a structure from the Materials Project or the Crystallography Open Database and relaxing it with the learned potential PET-OMat"}, "values": {"highest_mode_slope_cm-1_per_GPa": 4.9, "highest_mode_gruneisen_parameter": 1.03, "least_gruneisen_parameter_of_modes_from_50_cm-1": null, "modes": [{"frequency_cm-1": 204, "symmetry": "E", "allowed_in": "Raman and infrared", "gruneisen_parameter": -0.99, "slope_cm-1_per_GPa": -1.5, "kinetic_energy_and_motion": "Si 88%"}, {"frequency_cm-1": 468, "symmetry": "A1", "allowed_in": "Raman", "gruneisen_parameter": null, "slope_cm-1_per_GPa": null, "kinetic_energy_and_motion": "Si 100%"}, {"frequency_cm-1": 523, "symmetry": "B2", "allowed_in": "Raman and infrared", "gruneisen_parameter": 0.95, "slope_cm-1_per_GPa": 3.8, "kinetic_energy_and_motion": "Si 94%"}, {"frequency_cm-1": 527, "symmetry": "E", "allowed_in": "Raman and infrared", "gruneisen_parameter": 1.13, "slope_cm-1_per_GPa": 4.5, "kinetic_energy_and_motion": "Si 90%"}, {"frequency_cm-1": 609, "symmetry": "E", "allowed_in": "Raman and infrared", "gruneisen_parameter": 1.57, "slope_cm-1_per_GPa": 7.2, "kinetic_energy_and_motion": "C 66%, Si 34%; stretches Si–C"}, {"frequency_cm-1": 627, "symmetry": "B2", "allowed_in": "Raman and infrared", "gruneisen_parameter": 1.03, "slope_cm-1_per_GPa": 4.9, "kinetic_energy_and_motion": "C 81%, Si 19%; stretches Si–C"}], "bulk_modulus_GPa": 132, "percent_change_of_axes_for_1_percent_of_volume": {"a": 0.36, "c": 0.28}}, "ground_state": {"method": "r²SCAN", "program": "dft", "energy_above_hull_meV_per_atom": 412, "magnetic_order": "none"}, "notes_on_the_results": {"notes": ["The line at 468 cm⁻¹ moves too unevenly on the two sides to have a single slope. Squeezing and stretching give Grüneisen parameters of 0.00 and 0.41. Any other figure for such a line is the mean of the two sides', and counts as no value.", "If it's really a metal, free electrons largely hide the infrared lines.", "A separate calculation of its harmonic spectrum, by frozen waves, found no imaginary mode at its own wavevectors."]}, "run_times": {"this_property": ["r²SCAN relaxation in a fixed cell, 5 runs (4 atoms, 3,528 k-points): from 6 s (1 step) to 7 s (2 steps) on 16 vCPUs (AMD EPYC), summing to 32 s.", "r²SCAN DFPT Γ-point phonons with their ground state, 3 runs (4 atoms, 3,528 k-points): 91 s to 2.2 min each on 16 vCPUs (AMD EPYC), summing to 5.8 min.", "Together these used 1.7 vCPU-hours."]}}